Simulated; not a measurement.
{"formula": "Ca2Pt4AuGa3", "space_group": "P-4m2", "property": "orbital make-up of the electronic states", "method": {"name": "r²SCAN, with Löwdin's projections of the states", "program": "our DFT code", "known_error": "In our tests on 61 crystals, our DFT code and VASP agreed within 0.05 eV on a centre and 1 point on a share nine times in ten, but another choice of orbitals often changes a share by 10 to 60% of itself, and typically moves a centre by 0.1 eV, or by 0.3 for an early metal's d and 0.7 for a metal's p."}, "notes": ["Our DFT code projects the states on free atoms' orbitals, made orthogonal by Löwdin's method, and our own script averages over energy, so counts and shares are approximate.", "A shell's centre is the mean energy of the middle 80% of its filled states, over all its element's atoms, and its marks are the means around their 10% and 90% points. Its count includes its share of the bonds, so a formally empty shell has one too.", "Energies are from the Fermi level, and states are counted down to −12 eV, or −17 for Ga 4s and Ga 4p. A shell may have gaps between its marks, so its centre is a mean and needn't be a level. Weight in a distant band can pull a mark far out, and the centre too.", "Densities of states are of both spins, and are converged to about 5%, except beside narrow peaks and in dips. Those at the Fermi level are averaged over about 0.1 eV, so beside a steep edge they take in its tail.", "The rest of the states lies in shells that aren't named, such as most elements' outer s, or in no orbital, as between the atoms. Most metals' empty p shells aren't projected on, so their neighbours' counts and shares take in part of that weight.", "The empty d shell of Ca is projected on for the shares, and not for the counts.", "The d shell of Ca is wide enough to take in part of the neighbours' states, so its weight at the Fermi level can be too high.", "These states are calculated without spin–orbit coupling, which would split Au 5d and Pt 5d."], "structure": {"cell": {"a": 4.101, "c": 11.251}, "sites": [["Ca", "2g", 0, 0.5, 0.2554], ["Pt", "1a", 0, 0, 0], ["Pt", "1b", 0.5, 0.5, 0], ["Pt", "2g", 0, 0.5, 0.6557], ["Au", "1c", 0.5, 0.5, 0.5], ["Ga", "1d", 0, 0, 0.5], ["Ga", "2g", 0, 0.5, 0.8706]], "relaxed_in": "r²SCAN", "starting_structure": "a calculated one from the Alexandria database"}, "values": {"filled_shells": {"Pt 5d": {"electrons_per_atom": 9.1, "centre_eV": -3.43, "lower_mark_eV": -5.4, "upper_mark_eV": -1.9}, "Au 5d": {"electrons_per_atom": 9.7, "centre_eV": -4.72, "lower_mark_eV": -5.8, "upper_mark_eV": -2.1}, "Ga 4s": {"electrons_per_atom": 1.4, "centre_eV": -6.8, "lower_mark_eV": -9.0, "upper_mark_eV": -1.4}, "Ga 4p": {"electrons_per_atom": 2.3, "centre_eV": -3.62, "lower_mark_eV": -6.4, "upper_mark_eV": -0.6}}, "states_at_the_fermi_level_per_eV_per_atom": 0.36, "mean_states_per_eV_per_atom_in_ranges_from_the_fermi_level": {"−1.5 to 0 eV": 0.32, "−0.3 to 0 eV": 0.4, "0 to 0.3 eV": 0.35, "0 to 1.5 eV": 0.41}, "shares_at_the_fermi_level_percent": {"Ga 4p": 33, "Pt 5d": 24, "Ca 3d": 14, "Ga 4s": 8, "Au 5d": 4, "the rest": 16}, "states_at_the_fermi_level_per_eV_per_atom_of_its_element": {"Ca 3d": 0.25, "Pt 5d": 0.22, "Au 5d": 0.13, "Ga 4s": 0.1, "Ga 4p": 0.4}}, "ground_state": {"method": "r²SCAN", "program": "our DFT code", "energy_above_hull_meV_per_atom": 63, "magnetic_order": "none"}, "notes_on_the_results": {"notes": ["Within 1.5 eV of the Fermi level the density of states, per eV and atom and averaged over about 0.1 eV, is highest (0.49) at +0.95 eV. Within 1.5 eV of the Fermi level it is lowest (0.24) at −0.75 eV."]}, "run_times": {"this_property": ["Our DFT code, r²SCAN single point with density of states, 2 runs (10 atoms, 324 k-points, 1,536-point k-mesh for the density of states): 34 to 36 s each on 16 vCPUs (AMD EPYC).", "Of these, the runs added for the analysis of the shells (methods run: r²SCAN) used 9.1 vCPU-minutes.", "Of these, the runs added for the analysis of the Fermi level (methods run: r²SCAN) used 9.6 vCPU-minutes.", "A calculation may also rest on runs that weren't added for it."]}}